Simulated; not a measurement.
{"subject": "A step of wet etching: the Si–O bond of Si(OH)₂–O in the ring Si(OH)₂O(SiH₂O)₂, attacked in water by H₂PO₄⁻, with 3 further water molecules", "context": "The cluster is a free molecule that stands for one site of strained SiO₂, with no lattice to hold it. The etchant is met in hot phosphoric acid. Clusters and etchants are crossed systematically, so this needn't be a workable etch, and one step's rate isn't a film's etch rate.", "cluster_smiles": "O[Si:1]1(O)O[SiH2]O[SiH2][O:2]1", "etchant_smiles": "[O-:3]P(O)(O)=O", "numbered_atoms": "1 is the centre, 2 leaves it, and 3 or an atom like it attacks. Protons on N, O, S and halogens are free to move, so the names are of the starting forms.", "total_charge": -1, "method": {"search": "A learned potential (OrbMol-v2), with a correction for the solvent that we fitted to DFT, searched at random for the complexes, intermediates and saddles, with protons passing directly or by way of the other molecules. It kept only paths on which the named etchant breaks the named bond, though a water may bind the centre too, and which leave the cluster's other bonds whole. So an attack by another of the molecules, on another bond or on a capping group may be faster. Most of that search ran on a quicker network that we taught to copy the potential, which then refined the lowest. All structures are closed shells, so no path by way of radicals, or of the solid's own electrons and holes, was searched.", "structures_and_vibrations": "B3LYP-D4 in PySCF, in a C-PCM continuum of water with SMD's radii (but at least 2 Å for metals), then converged the lowest candidates, followed each saddle downhill to both its ends by relaxations in short steps, and gave the vibrations, by differences of its forces. Its basis is def2-SVP on H to F, and def2-TZVP on heavier atoms without the main groups' f functions, with diffuse functions on N, chalcogens and halogens. Every structure, vibration and energy here is from DFT or beyond. ", "energies": "Final energies are single points by PySCF, in the def2-TZVPD basis with density fitting, in SMD's continuum of water at 25 °C, with SMD18's radii for Br and I and at least 2 Å for each metal. Elements past Kr have def2's scalar-relativistic core potentials, and there is no other relativity, no spin–orbit coupling and no counterpoise correction. The second continuum is C-PCM, with 1.2 times the van der Waals radii (1.32 Å for H, and at least 2.4 Å for metals) and no surface tensions. The values in a vacuum are on the same structures. There most ions with two or more negative charges don't bind their last electrons, which only the basis holds in. CCSD(T) is a composite estimate of its basis limit in a vacuum, with ωB97M-V's solvation energy added: Hartree–Fock in quadruple zeta, MP2's correlation extrapolated from triple and quadruple zeta (both by PySCF), and Psi4's DLPNO-CCSD(T) less its local MP2 in triple zeta, with its normal cut-offs, but for a tight one on pairs and looser ones on triples. The bases are jun-cc-pV(n+d)Z for H, B to F and Al to Cl, cc-pwCVnZ for the d block, and aug-cc-pwCVnZ less its highest diffuse shell for the heavier p block, with core potentials from Cu on. The d block's outer cores and the heavier p block's d shells are correlated, and other cores are frozen. On 14 small reactions of ours, the local approximation was 0.014 eV (0.6% of their mean size) from canonical CCSD(T) on average, and at most 0.04 eV (3%), and bound every complex a little too weakly.", "charges_and_bond_orders": "Charges, Wiberg's bond orders (both in intrinsic atomic orbitals) and frontier levels are ωB97M-V's in SMD. Atoms are numbered by their lines in that point's own structure, and angles are in degrees.", "free_energies": "A free energy adds to each method's energy the zero-point and thermal terms of a rigid rotor and harmonic oscillator, with Grimme's free-rotor entropy for soft modes, at 1 mol/L. Each state is the lowest arrangement that was found for it, with no symmetry number or entropy of conformers, so values are for one bond. Changes of conformer and of hydrogen bonds, the moves of protons away from an intermediate's centre or within the reactants' and products' complexes, and a metal's uptake of water are all taken to be fast.", "barriers_and_rates": "The barrier is the largest rise in free energy along the path, from the separate reactants, their complex, or any intermediate that is reached before that rise's top. B3LYP-D4, with estimated thermal terms, judges which minima off the path are so reached. But where such a minimum seemed deep enough to raise the barrier, and its way in lay within about 30 kJ/mol of that top, ωB97M-V at 25 °C settles it for all methods. Every method's barrier is along the path that is lowest by ωB97M-V, which needn't be its own lowest. Rates are Eyring's, with no tunnelling or recrossing. The continuum is that of pure water at 25 °C at every temperature, which is a rough stand-in for a hot or concentrated bath, and its own entropy is counted in the energy. Bringing molecules together costs a gas's entropy here, so a barrier from the separate reactants probably grows too fast with temperature, by roughly 15 kJ/mol in 100 K, and these rates give no reliable activation energy."}, "known_errors": "These calculations missed their check against measurements, in every method. On 31 measured rates of molecules in water, ωB97M-V's barriers are 13 kJ/mol (17%) off on average, which is over a hundredfold in rate. It orders 49 of 53 clearly different pairs of molecules' rates rightly, but its differences are about as far off as the measured ones are large. Against 19 etch rates of Si, Ge and their compounds, each taken as one site's barrier, it's 27 kJ/mol (30%) off, and orders only 16 of 21 clear pairs rightly, so it doesn't predict selectivities. Its 22 activation energies are 30 kJ/mol (51%) too low on average. No molecule tested an oxidation, fluoride's attack on Si, or any bond of Si or Ge but Si–O, and nothing tested HfO₂, ZrO₂, a low-k film or any III–V compound but AlN. For Si–O bonds, ωB97M-V's barriers are 13 kJ/mol (19%) too high on average for four methylsiloxanes with H₃O⁺ and OH⁻, but 30 (30%) too low against six etch rates of silica. In our own tests, three new searches in place of the one, with an earlier and less thorough way of following them up, moved 102 barriers by 4 kJ/mol (6%) on average, 13 of them by over 10, and by at most 26. Converging and vibrating the structures again in a triple-zeta basis on every atom moved 21 smaller cases' barriers by 1.2 kJ/mol (1.4%) on average, and by at most 4. The forces leave out the grid's response. Adding it, on a finer grid, moved 34 structures' free energies by 0.3 kJ/mol on average (0.4% of a typical barrier), and by at most 3.", "separate_reactants": {"about": "The zero of every level is the cluster alone at 1 mol/L, and the etchant together with its waters at 1 mol/L, each in the continuum.", "cluster": {"centre": "Si2", "centre's_charge": 1.96, "centre's_neighbours": [{"atoms": "Si2–O8", "group": "O(Si), which leaves", "length_ang": 1.639, "bond_order": 0.71, "charge": -1.02, "hydrogen_bonds_accepted": 0}, {"atoms": "Si2–O1", "group": "OH", "length_ang": 1.625, "bond_order": 0.77, "charge": -0.91, "hydrogen_bonds_accepted": 0, "angle_from_the_leaving_atom": 112}, {"atoms": "Si2–O3", "group": "OH", "length_ang": 1.625, "bond_order": 0.77, "charge": -0.91, "hydrogen_bonds_accepted": 0, "angle_from_the_leaving_atom": 112}, {"atoms": "Si2–O4", "group": "O(Si)", "length_ang": 1.639, "bond_order": 0.71, "charge": -1.02, "hydrogen_bonds_accepted": 0, "angle_from_the_leaving_atom": 106}], "highest_filled_eV": -10.869, "lowest_empty_eV": 0.649}, "etchant_with_its_waters": {"molecules": "H₂PO₄⁻ + 3 H₂O", "highest_filled_eV": -10.132}}, "mechanism": "associative: the centre takes a new group, and the bond breaks afterwards", "lowest_path_found": [{"point": "the reactants' complex", "molecules": "Si₃H₆O₅ + H₂PO₄⁻ + 3 H₂O", "free_energy_at_25_C_kJ_per_mol": {"ωB97M-V": 11.9, "PBE0-D3(BJ)": 4.4, "r²SCAN-D4": 4.2, "LC-ωPBE-D3(BJ)": 9.2, "ωB97M-V in C-PCM": 6.4}, "energy_without_thermal_terms_by_ωB97M-V_kJ_per_mol": -48.5, "centre": "Si2", "centre's_charge": 1.92, "centre's_neighbours": [{"atoms": "Si2–O8", "group": "O(Si), which leaves", "length_ang": 1.658, "bond_order": 0.67, "charge": -1.01, "hydrogen_bonds_accepted": 1}, {"atoms": "Si2–O1", "group": "OH", "length_ang": 1.615, "bond_order": 0.81, "charge": -0.94, "hydrogen_bonds_accepted": 0, "angle_from_the_leaving_atom": 111}, {"atoms": "Si2–O3", "group": "OH", "length_ang": 1.625, "bond_order": 0.77, "charge": -0.91, "hydrogen_bonds_accepted": 1, "angle_from_the_leaving_atom": 106}, {"atoms": "Si2–O4", "group": "O(Si)", "length_ang": 1.636, "bond_order": 0.72, "charge": -1.01, "hydrogen_bonds_accepted": 0, "angle_from_the_leaving_atom": 106}]}, {"point": "saddle 1", "what": "Between the two ends of its descents, Si2–O13 forms.", "unstable_mode_per_cm": "109i", "that_mode_mostly_changes": ["Si2–O13"], "free_energy_at_25_C_kJ_per_mol": {"ωB97M-V": 36.8, "PBE0-D3(BJ)": 37.6, "r²SCAN-D4": 32.7, "LC-ωPBE-D3(BJ)": 38.2, "ωB97M-V in C-PCM": 29.9}, "energy_without_thermal_terms_by_ωB97M-V_kJ_per_mol": -24.7, "centre": "Si2", "centre's_charge": 1.89, "centre's_neighbours": [{"atoms": "Si2–O8", "group": "O(Si), which leaves", "length_ang": 1.648, "bond_order": 0.69, "charge": -1.02, "hydrogen_bonds_accepted": 0}, {"atoms": "Si2–O1", "group": "OH", "length_ang": 1.664, "bond_order": 0.69, "charge": -0.87, "hydrogen_bonds_accepted": 1, "angle_from_the_leaving_atom": 115}, {"atoms": "Si2–O3", "group": "OH", "length_ang": 1.63, "bond_order": 0.79, "charge": -0.92, "hydrogen_bonds_accepted": 0, "angle_from_the_leaving_atom": 118}, {"atoms": "Si2–O4", "group": "O(Si)", "length_ang": 1.689, "bond_order": 0.63, "charge": -1.03, "hydrogen_bonds_accepted": 0, "angle_from_the_leaving_atom": 100}, {"atoms": "Si2–O13", "group": "O(P)", "length_ang": 2.299, "bond_order": 0.21, "charge": -1.0, "hydrogen_bonds_accepted": 1, "angle_from_the_leaving_atom": 79}]}, {"point": "intermediate 1", "what": "an adduct", "molecules": "Si₃H₈PO₉⁻ + 3 H₂O", "free_energy_at_25_C_kJ_per_mol": {"ωB97M-V": 30.3, "PBE0-D3(BJ)": 33.1, "r²SCAN-D4": 28.8, "LC-ωPBE-D3(BJ)": 28.6, "ωB97M-V in C-PCM": 25.1}, "energy_without_thermal_terms_by_ωB97M-V_kJ_per_mol": -37.6, "centre": "Si2", "centre's_charge": 1.86, "centre's_neighbours": [{"atoms": "Si2–O8", "group": "O(Si), which leaves", "length_ang": 1.668, "bond_order": 0.66, "charge": -1.02, "hydrogen_bonds_accepted": 0}, {"atoms": "Si2–O1", "group": "OH", "length_ang": 1.701, "bond_order": 0.65, "charge": -0.85, "hydrogen_bonds_accepted": 2, "angle_from_the_leaving_atom": 117}, {"atoms": "Si2–O3", "group": "OH", "length_ang": 1.68, "bond_order": 0.69, "charge": -0.88, "hydrogen_bonds_accepted": 1, "angle_from_the_leaving_atom": 119}, {"atoms": "Si2–O4", "group": "O(Si)", "length_ang": 1.76, "bond_order": 0.56, "charge": -1.04, "hydrogen_bonds_accepted": 0, "angle_from_the_leaving_atom": 95}, {"atoms": "Si2–O13", "group": "O(P)", "length_ang": 1.794, "bond_order": 0.48, "charge": -0.98, "hydrogen_bonds_accepted": 0, "angle_from_the_leaving_atom": 91}]}, {"point": "saddle 2", "what": "Between the two ends of its descents, Si2–O8 breaks and H24 moves from O12 to O8.", "unstable_mode_per_cm": "197i", "that_mode_mostly_changes": ["Si2–O8", "O8–H24"], "free_energy_at_25_C_kJ_per_mol": {"ωB97M-V": 59.5, "PBE0-D3(BJ)": 55.3, "r²SCAN-D4": 50.3, "LC-ωPBE-D3(BJ)": 56.7, "ωB97M-V in C-PCM": 49.1}, "energy_without_thermal_terms_by_ωB97M-V_kJ_per_mol": -3.5, "centre": "Si2", "centre's_charge": 1.89, "centre's_neighbours": [{"atoms": "Si2–O8", "group": "O(Si), which leaves", "length_ang": 2.185, "bond_order": 0.28, "charge": -1.02, "hydrogen_bonds_accepted": 1}, {"atoms": "Si2–O1", "group": "OH", "length_ang": 1.696, "bond_order": 0.63, "charge": -0.9, "hydrogen_bonds_accepted": 1, "angle_from_the_leaving_atom": 174}, {"atoms": "Si2–O3", "group": "OH", "length_ang": 1.649, "bond_order": 0.76, "charge": -0.9, "hydrogen_bonds_accepted": 0, "angle_from_the_leaving_atom": 82}, {"atoms": "Si2–O4", "group": "O(Si)", "length_ang": 1.639, "bond_order": 0.7, "charge": -1.01, "hydrogen_bonds_accepted": 0, "angle_from_the_leaving_atom": 87}, {"atoms": "Si2–O13", "group": "O(P)", "length_ang": 1.67, "bond_order": 0.63, "charge": -0.97, "hydrogen_bonds_accepted": 0, "angle_from_the_leaving_atom": 84}], "other_changing_bonds": [{"atoms": "O8–H24", "length_ang": 1.439, "bond_order": 0.23}, {"atoms": "O12–H24", "length_ang": 1.06, "bond_order": 0.59}]}, {"point": "the products' complex", "molecules": "Si₃H₈PO₉⁻ + 3 H₂O", "free_energy_at_25_C_kJ_per_mol": {"ωB97M-V": -4.0, "PBE0-D3(BJ)": -9.4, "r²SCAN-D4": -12.1, "LC-ωPBE-D3(BJ)": -6.0, "ωB97M-V in C-PCM": -11.0}, "energy_without_thermal_terms_by_ωB97M-V_kJ_per_mol": -66.9, "centre": "Si2", "centre's_charge": 1.94, "centre's_neighbours": [{"atoms": "Si2–O8", "group": "OH(Si), which leaves", "length_ang": 3.407, "bond_order": 0, "charge": -0.92, "hydrogen_bonds_accepted": 1}, {"atoms": "Si2–O1", "group": "OH", "length_ang": 1.629, "bond_order": 0.77, "charge": -0.92, "hydrogen_bonds_accepted": 0}, {"atoms": "Si2–O3", "group": "OH", "length_ang": 1.619, "bond_order": 0.79, "charge": -0.93, "hydrogen_bonds_accepted": 0}, {"atoms": "Si2–O4", "group": "O(Si)", "length_ang": 1.625, "bond_order": 0.71, "charge": -1.02, "hydrogen_bonds_accepted": 0}, {"atoms": "Si2–O13", "group": "O(P)", "length_ang": 1.643, "bond_order": 0.68, "charge": -0.99, "hydrogen_bonds_accepted": 0}]}], "barrier": {"at_25_C_kJ_per_mol": {"ωB97M-V": 59.5, "PBE0-D3(BJ)": 55.3, "r²SCAN-D4": 50.3, "LC-ωPBE-D3(BJ)": 56.7, "ωB97M-V in C-PCM": 49.1}, "range_over_the_methods_kJ_per_mol": 10.4, "that_range_as_percent_of_ωB97M-V's_barrier": 17, "by_ωB97M-V_it_runs": "from the separate reactants to saddle 2", "its_parts_by_ωB97M-V_kJ_per_mol": {"energy_in_a_vacuum": -158.3, "the_continuum": 154.7, "zero_point_energy": 4.8, "thermal_enthalpy": -2.1, "minus_T_times_entropy": 60.4}, "the_same_rise_by_the_structures'_B3LYP-D4_kJ_per_mol": 53.0}, "rates": [{"celsius": 25, "barrier_by_ωB97M-V_kJ_per_mol": 59.5, "log10_of_the_rate_per_second_with_1_mol_per_L_of_etchant": {"ωB97M-V": 2.4, "PBE0-D3(BJ)": 3.1, "r²SCAN-D4": 4.0, "LC-ωPBE-D3(BJ)": 2.9, "ωB97M-V in C-PCM": 4.2}, "log10_of_the_dilute_rate_constant_from_the_separate_reactants_by_ωB97M-V_L_per_mol_s": 2.4}, {"celsius": 80, "barrier_by_ωB97M-V_kJ_per_mol": 71.1, "log10_of_the_rate_per_second_with_1_mol_per_L_of_etchant": {"ωB97M-V": 2.4, "PBE0-D3(BJ)": 3.0, "r²SCAN-D4": 3.7, "LC-ωPBE-D3(BJ)": 2.8, "ωB97M-V in C-PCM": 3.9}}, {"celsius": 160, "barrier_by_ωB97M-V_kJ_per_mol": 87.9, "log10_of_the_rate_per_second_with_1_mol_per_L_of_etchant": {"ωB97M-V": 2.4, "PBE0-D3(BJ)": 2.9, "r²SCAN-D4": 3.5, "LC-ωPBE-D3(BJ)": 2.7, "ωB97M-V in C-PCM": 3.6}}], "net_reaction": {"about": "That bond's reaction with the neutral reagent, between separate molecules in the continuum with no explicit water, each at 1 mol/L but for water, which is pure. Against eight measured equilibria, ωB97M-V's net reactions are 28 kJ/mol (109%) too favourable for the four in which HF replaces a borate's OH, and 6 (47%) off on average for the rest.", "smiles": "O=P(O)(O)O + O[Si]1(O)O[SiH2]O[SiH2]O1 >> O=P(O)(O)O[Si](O)(O)O[SiH2]O[SiH2]O", "free_energy_at_25_C_kJ_per_mol": {"ωB97M-V": 13.6, "PBE0-D3(BJ)": 8.9, "r²SCAN-D4": 8.9, "LC-ωPBE-D3(BJ)": 11.2, "CCSD(T)": 16.1, "ωB97M-V in C-PCM": 13.0}, "energy_without_thermal_terms_by_ωB97M-V_kJ_per_mol": -41.7}, "other_saddles_or_held_points": {"about": "These are the structures' own B3LYP-D4 energies, with no thermal terms, above the reactants' complex. None is on the paths above.", "list": [{"between": ["intermediate 1", "an adduct"], "is_a_saddle": true, "energy_kJ_per_mol": 62.3, "changing_bonds_ang": ["O–H 1.41", "O–H 1.24", "O–H 1.07", "O–H 1.17"]}]}, "starts_in_the_search": 9889, "series": ["Si(OH)₂ in a ring of O and SiH₂, in which what changes is the ring's size", "Si(OH)₂–O in the ring Si(OH)₂O(SiH₂O)₂ with each etchant"], "structures_ang": {"the separate cluster": ["O 1.630 1.634 1.408", "Si 0.317 0.715 1.139", "O -0.512 0.855 2.529", "O 0.708 -0.841 0.806", "Si 0.437 -1.855 -0.472", "O -0.431 -0.987 -1.577", "Si -1.015 0.557 -1.584", "O -0.547 1.238 -0.152", "H 2.289 1.741 0.706", "H -1.347 0.377 2.639", "H -0.353 -3.014 -0.019", "H 1.727 -2.257 -1.061", "H -0.416 1.307 -2.703", "H -2.487 0.531 -1.656"], "the reactants' complex": ["O 0.054 1.456 -1.302", "Si -0.613 1.176 0.142", "O -1.592 -0.121 0.152", "O -1.389 2.530 0.632", "Si -1.303 3.487 1.974", "O -0.174 2.794 2.961", "Si 0.813 1.484 2.807", "O 0.553 0.876 1.283", "O 1.424 -0.649 -1.992", "P 2.547 -1.233 -1.153", "O 2.851 -0.216 0.059", "O 2.029 -2.576 -0.465", "O 3.847 -1.524 -1.820", "O -0.562 -2.172 -2.982", "O -0.338 -2.523 0.704", "O -2.755 -0.908 -2.046", "H -2.966 -0.185 -2.657", "H -2.088 -0.371 -0.692", "H -2.610 3.502 2.656", "H -0.861 4.840 1.590", "H 0.447 0.470 3.812", "H 2.224 1.893 2.913", "H 2.052 0.136 0.509", "H 1.124 -2.519 -0.029", "H 0.605 0.691 -1.656", "H 0.198 -1.649 -2.610", "H -0.236 -2.597 1.666", "H -0.807 -1.668 0.560", "H -0.496 -3.042 -2.561", "H -1.980 -1.382 -2.455"], "saddle 1": ["O 1.196 -1.388 0.234", "Si 0.648 -0.706 -1.181", "O -0.587 -1.411 -1.977", "O 1.904 -1.196 -2.198", "Si 3.073 -0.483 -3.080", "O 2.911 1.154 -2.888", "Si 1.812 2.007 -1.999", "O 0.804 0.932 -1.285", "O -2.939 -1.290 -0.649", "P -2.404 -0.486 0.503", "O -2.498 -1.276 1.885", "O -3.371 0.749 0.738", "O -0.969 -0.029 0.307", "O 0.093 1.503 2.222", "O -0.189 -2.441 2.331", "O -2.472 2.320 2.660", "H 2.045 -1.843 0.123", "H -1.492 -1.397 -1.575", "H 2.915 -0.811 -4.513", "H 4.409 -0.889 -2.595", "H 2.524 2.785 -0.965", "H 1.039 2.890 -2.895", "H -1.647 -1.776 2.097", "H -3.071 1.377 1.468", "H 0.429 0.915 2.916", "H -0.232 0.896 1.504", "H -0.207 -3.401 2.197", "H 0.326 -2.081 1.566", "H -2.545 3.265 2.452", "H -1.503 2.111 2.595"], "intermediate 1": ["O 1.125 -0.638 1.107", "Si 0.504 -0.661 -0.477", "O 0.159 -2.067 -1.330", "O 2.133 -0.604 -1.141", "Si 3.089 0.443 -1.919", "O 2.227 1.836 -2.186", "Si 0.651 2.141 -1.799", "O 0.022 0.800 -1.121", "O -3.557 -0.365 -0.184", "P -2.405 -0.220 0.746", "O -2.735 -0.899 2.143", "O -2.156 1.318 1.025", "O -1.103 -0.880 0.290", "O -2.508 -1.946 -2.347", "O -0.415 -1.554 3.226", "O 0.149 1.740 2.235", "H 2.094 -0.643 1.129", "H 0.881 -2.321 -1.922", "H 3.515 -0.097 -3.231", "H 4.280 0.790 -1.109", "H 0.604 3.266 -0.839", "H -0.099 2.471 -3.029", "H -1.899 -1.153 2.648", "H -1.300 1.531 1.513", "H -2.937 -1.408 -1.649", "H -1.584 -2.039 -2.033", "H -0.167 -1.025 3.999", "H 0.191 -1.257 2.504", "H 0.614 2.494 1.841", "H 0.627 0.944 1.910"], "saddle 2": ["O 1.134 1.407 1.636", "Si 0.901 -0.198 1.137", "O 1.474 -0.904 2.513", "O 1.812 -0.173 -0.225", "Si 2.267 -0.897 -1.617", "O 2.022 -2.517 -1.474", "Si 1.275 -3.333 -0.231", "O 0.428 -2.275 0.653", "O -1.467 -0.386 -1.437", "P -1.927 -0.503 0.058", "O -3.184 0.222 0.374", "O -2.007 -2.034 0.346", "O -0.738 0.042 0.931", "O -2.934 2.882 1.005", "O -0.617 1.915 -2.166", "O -0.318 3.222 0.151", "H 2.045 1.654 1.846", "H 1.381 -1.869 2.495", "H 3.707 -0.641 -1.827", "H 1.470 -0.370 -2.742", "H 0.393 -4.359 -0.839", "H 2.342 -3.995 0.560", "H 0.252 1.823 -2.585", "H -1.002 -2.331 0.504", "H -3.047 2.966 1.963", "H -3.063 1.921 0.815", "H -1.233 3.143 0.511", "H -1.135 0.540 -1.740", "H 0.226 2.615 0.709", "H -0.457 2.431 -1.322"], "the products' complex": ["O 1.678 -0.976 2.168", "Si 1.190 0.101 1.047", "O 1.809 1.541 1.454", "O 1.668 -0.339 -0.443", "Si 1.849 -1.424 -1.651", "O 1.181 -2.860 -1.239", "Si 0.766 -3.932 -0.065", "O 0.186 -3.148 1.259", "O -1.425 -0.411 -1.182", "P -1.779 -0.361 0.368", "O -2.871 0.627 0.654", "O -1.987 -1.781 0.820", "O -0.449 0.219 1.051", "O -2.063 3.097 1.378", "O -0.500 1.866 -2.130", "O 0.291 3.296 0.097", "H 1.265 -1.862 2.058", "H 1.363 2.308 1.005", "H 3.297 -1.618 -1.879", "H 1.178 -0.925 -2.864", "H -0.256 -4.828 -0.646", "H 1.966 -4.671 0.378", "H -1.179 2.396 -2.574", "H -0.693 -2.660 1.140", "H -2.395 2.198 1.107", "H -2.739 3.721 1.073", "H 0.539 4.224 -0.034", "H -1.115 0.469 -1.564", "H -0.581 3.308 0.583", "H -0.195 2.423 -1.371"]}, "run_times": ["search by a learned potential (OrbMol-v2) plus a model of solvation (30 atoms): 920 s on 32 vCPUs (AMD EPYC).", "convergence of saddles, with the descents to their ends, by B3LYP-D4 in C-PCM water, in PySCF, 4 runs (30 atoms): 875 to 1,177 s each on 16 vCPUs (AMD EPYC).", "relaxation of the lowest candidates by B3LYP-D4 in C-PCM water, in PySCF, 3 runs (30 atoms): 532 to 641 s each on 16 vCPUs (AMD EPYC).", "vibrations by B3LYP-D4 in C-PCM water, in PySCF, 5 runs (30 atoms): 906 to 1,612 s each on 32 vCPUs (AMD EPYC, Intel Xeon).", "def2-TZVPD single points in PySCF, in four functionals in SMD water, and in ωB97M-V also in C-PCM and a vacuum, 7 runs (30 atoms): 984 to 1,233 s each on 8 vCPUs (AMD EPYC, Intel Xeon).", "search by a learned potential (OrbMol-v2) plus a model of solvation, 3 runs (14 to 22 atoms): 96 to 438 s each on 16 vCPUs (AMD EPYC, Intel Xeon).", "relaxation of the lowest candidates by B3LYP-D4 in C-PCM water, in PySCF, 2 runs (14 to 22 atoms): 115 to 651 s each on 8 vCPUs (Intel Xeon).", "vibrations by B3LYP-D4 in C-PCM water, in PySCF, 3 runs (14 to 22 atoms): 163 to 780 s each on 16 vCPUs (AMD EPYC).", "relaxation of the lowest candidates by B3LYP-D4 in C-PCM water, in PySCF, 2 runs (8 to 16 atoms): 66 to 199 s each on 4 vCPUs (AMD EPYC).", "search by a learned potential (OrbMol-v2) plus a model of solvation (8 atoms): 161 s on 4 vCPUs (AMD EPYC).", "vibrations by B3LYP-D4 in C-PCM water, in PySCF (8 atoms): 79 s on 4 vCPUs (AMD EPYC).", "def2-TZVPD single points in PySCF, in four functionals in SMD water, and in ωB97M-V also in C-PCM and a vacuum, 4 runs (8 to 22 atoms): 177 to 923 s each on 4 vCPUs (AMD EPYC, Intel Xeon)."]}